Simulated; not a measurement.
{"material": "CoAl(110) on TiN(110) (rock salt structure)", "family": "metal films on conducting carbides and nitrides", "design": {"metal": "CoAl(110)", "substrate": "TiN(110)"}, "interface": "CoAl(110) on TiN(110) (rock salt structure)", "metal_structure": "caesium chloride", "model": "A clean film on a clean face, at 0 K. It is strained to a common cell with at least six of its atoms to a layer, and never to a smaller one or a multiple of that, even where the two lattices match, so it usually meets the face at many different sites. The work of adhesion is the work to part them, or twice the metal's surface energy if that is less. The contact angle follows from it by the Young–Dupré equation.", "method": "r²SCAN+rVV10 with PAW at 450 eV, in the DFT code. The learned potential PET-MAD searched for the face's reconstruction and the film's placing, and DFT relaxed the lowest that it found, with the ceramic's lower half held and the film's outer layers rigid. There is no dipole correction. Each material's crystal and surface energy, and an insulator's band edges, were calculated once beforehand, and aren't among this design's timed runs.", "check_against_measurements": {"summary": "The work of adhesion was compared with published wetting, mostly read at second hand (Samsonov 1980, Xiao 1996, Nicholas 1998, Frage 2002, and others). Nearly all is of liquid drops, whose works were divided by 0.78, the median ratio of the liquids' measured tensions to the calculated surface energies. Only six pairs on these crystals were scored, too few for a verdict. Changes between Ag, Cu, Co and Ni on TiN were 0.89 J/m² off, against 1.68 for predicting none. The one change of substrate was 2.7 J/m² off, against a single doubtful angle for Co on ZrN, so the least change is supported only for a change of metal. On TiN and TiC, Ag, Cu, Co and Sn came out 0.5 to 1.2 J/m² too high. Pairs that reacted in the laboratory or were disputed were left out, though some are allowed here, such as Co on TiC. The angle was not scored, and the height is unchecked. Those six are all on the rock salt structure. Two that were found later, Cu on Mo₂C and Ag on Ti₂SnC, were missed by 0.1 and 0.2 J/m². The second was calculated to wet fully, so its value is just twice silver's surface energy. The other structures are unchecked, as are films of Sb, Bi and compounds.", "properties": {"work of adhesion": {"bar": "missed, with an error in a change of 1.30 J/m² where at most 0.45 was allowed, on 4 independent changes where 8 were needed", "least_change_taken_as_resolved": "1.5 J/m²"}}}, "warnings": ["The film is perfectly ordered, and none of its elements is let gather at a face. Its contact angle is only formal."], "caution": "Some of these results are doubtful; see the notes after them.", "work_of_adhesion_J_per_m2": 2.97, "work_to_part_J_per_m2": 2.97, "work_to_part_before_sides_relax_J_per_m2": 3.84, "work_to_part_by_PET_MAD_J_per_m2": 2.73, "given_back_as_sides_relax_J_per_m2": {"film": 0.7, "ceramic": 0.17}, "contact_angle_degrees": 84, "metal_surface_energy_J_per_m2": 2.67, "ceramic_surface_energy_mean_of_both_faces_J_per_m2": 3.23, "first_layer_above_highest_ceramic_atom_angstrom": 1.94, "first_layer_to_nearest_ceramic_atom": {"Al–Ti": {"least_angstrom": 2.57, "mean_angstrom": 2.72, "film_atoms": 8, "film_atoms_near_the_least": 8, "near_means_within_angstrom": 0.35}, "Al–N": {"least_angstrom": 1.99, "mean_angstrom": 2.59, "film_atoms": 8, "film_atoms_near_the_least": 3, "near_means_within_angstrom": 0.35}, "Co–Ti": {"least_angstrom": 2.27, "mean_angstrom": 2.52, "film_atoms": 8, "film_atoms_near_the_least": 6, "near_means_within_angstrom": 0.35}, "Co–N": {"least_angstrom": 1.93, "mean_angstrom": 2.44, "film_atoms": 8, "film_atoms_near_the_least": 3, "near_means_within_angstrom": 0.35}}, "in_the_top_angstrom_of_a_cell_of_the_bare_face": "1 N and 1 Ti", "area_angstrom2": 88.4, "film_principal_strains": [0.0398, -0.054], "angle_as_laid_between_film_shortest_in_plane_bond_and_face_shortest_repeat_degrees": 25.2, "k_mesh": [3, 3, 1], "crystals": ["CoAl is indexed in Pm-3m, with a = 2.818 Å, as DFT relaxed it. It started from the Materials Project's entry mp-284, which PET-MAD relaxed first."], "structure_relaxed_by_PET_MAD": {"cell_angstrom": [[2.988, 8.45, 0.0], [-8.963, 4.225, 0.0], [0.0, 0.0, 26.609]], "elements": ["Ti", "Ti", "Ti", "Ti", "Ti", "Ti", "Ti", "N", "N", "N", "N", "N", "N", "N", "Ti", "Ti", "Ti", "Ti", "Ti", "Ti", "Ti", "N", "N", "N", "N", "N", "N", "N", "Ti", "Ti", "Ti", "Ti", "Ti", "Ti", "Ti", "N", "N", "N", "N", "N", "N", "N", "Ti", "Ti", "Ti", "Ti", "Ti", "Ti", "Ti", "N", "N", "N", "N", "N", "N", "N", "Ti", "Ti", "Ti", "Ti", "Ti", "Ti", "Ti", "N", "N", "N", "N", "N", "N", "N", "Ti", "Ti", "Ti", "Ti", "Ti", "Ti", "Ti", "N", "N", "N", "N", "N", "N", "N", "Al", "Al", "Al", "Al", "Al", "Al", "Al", "Al", "Co", "Co", "Co", "Co", "Co", "Co", "Co", "Co", "Al", "Al", "Al", "Al", "Al", "Al", "Al", "Al", "Co", "Co", "Co", "Co", "Co", "Co", "Co", "Co", "Al", "Al", "Al", "Al", "Al", "Al", "Al", "Al", "Co", "Co", "Co", "Co", "Co", "Co", "Co", "Co", "Al", "Al", "Al", "Al", "Al", "Al", "Al", "Al", "Co", "Co", "Co", "Co", "Co", "Co", "Co", "Co"], "positions_angstrom": [[-4.482, 6.337, 5.639], [-4.482, 10.562, 5.639], [-1.494, 6.337, 5.639], [-1.494, 10.562, 5.639], [-7.469, 6.337, 5.639], [1.494, 6.337, 5.639], [-1.494, 2.112, 5.639], [-4.482, 4.226, 5.5], [-4.482, 8.451, 5.5], [-1.494, 4.226, 5.5], [-1.494, 8.451, 5.5], [-7.469, 4.226, 5.5], [1.494, 4.226, 5.5], [1.494, 8.451, 5.5], [-5.976, 4.225, 6.86], [-5.976, 8.45, 6.86], [-2.988, 4.225, 6.86], [-2.988, 8.45, 6.86], [2.987, 8.45, 6.86], [-0.001, 4.225, 6.86], [-0.001, 8.45, 6.86], [-5.975, 6.338, 6.949], [-5.975, 10.563, 6.949], [-2.988, 6.338, 6.949], [-2.988, 10.563, 6.949], [-0.0, 2.112, 6.949], [-0.0, 6.338, 6.949], [-2.988, 2.112, 6.949], [-4.482, 6.338, 8.447], [-4.482, 10.563, 8.447], [-1.494, 6.338, 8.447], [-4.482, 2.113, 8.447], [-7.469, 6.338, 8.447], [1.494, 6.338, 8.447], [-1.494, 2.113, 8.447], [-4.482, 4.225, 8.447], [-4.482, 8.45, 8.447], [-1.494, 4.225, 8.447], [-1.494, 8.45, 8.447], [-7.469, 4.225, 8.447], [1.494, 4.225, 8.447], [1.494, 8.45, 8.447], [-5.988, 4.223, 9.958], [-5.978, 8.45, 9.981], [-2.995, 4.216, 9.937], [-3.005, 8.474, 9.949], [0.007, 0.006, 9.956], [0.012, 4.203, 9.947], [0.002, 8.462, 9.936], [-5.975, 6.341, 9.986], [-5.974, 10.561, 9.984], [-2.991, 6.343, 9.936], [-3.009, 10.572, 9.957], [0.023, 2.105, 9.956], [0.003, 6.333, 9.935], [-2.988, 2.113, 9.94], [-4.462, 6.349, 11.527], [-4.485, 10.575, 11.557], [-1.498, 6.339, 11.457], [-1.528, 10.576, 11.472], [-7.47, 6.326, 11.56], [1.465, 6.328, 11.522], [-1.467, 2.1, 11.47], [-4.481, 4.229, 11.45], [-4.482, 8.462, 11.499], [-1.491, 4.212, 11.4], [-1.5, 8.461, 11.401], [-7.472, 4.224, 11.476], [-7.472, 8.436, 11.497], [1.489, 8.445, 11.448], [-5.948, 4.253, 12.859], [-5.978, 8.454, 12.926], [-2.94, 4.168, 12.789], [-2.902, 8.46, 12.827], [-6.01, 12.643, 12.859], [-0.089, 4.214, 12.826], [-0.052, 8.506, 12.791], [-5.942, 6.295, 12.96], [-6.013, 10.602, 12.955], [-3.0, 6.357, 12.849], [-2.977, 10.595, 13.05], [-0.012, 2.083, 13.055], [0.012, 6.319, 12.843], [-2.986, 2.112, 12.832], [-0.757, 15.816, 15.161], [-4.059, 9.994, 14.943], [-5.226, 17.968, 15.165], [-4.488, 12.667, 15.193], [-8.566, 12.095, 15.255], [-4.915, 15.338, 14.929], [-8.97, 14.782, 14.827], [-0.411, 13.239, 15.255], [-1.835, 8.886, 15.092], [-2.25, 11.596, 14.967], [-6.268, 11.022, 14.933], [-2.702, 14.313, 14.937], [-6.728, 13.736, 14.97], [-2.991, 16.891, 15.214], [-7.138, 16.452, 15.094], [-7.466, 19.008, 14.047], [-1.678, 7.621, 17.07], [-2.053, 10.278, 17.061], [-6.15, 9.78, 17.122], [-2.458, 12.919, 17.066], [-6.517, 12.415, 17.066], [-2.824, 15.554, 17.123], [-6.922, 15.057, 17.061], [-7.295, 17.715, 17.069], [-3.915, 8.707, 17.128], [-4.288, 11.317, 17.097], [-8.349, 10.816, 17.18], [-4.686, 14.018, 17.095], [-8.771, 13.482, 17.114], [-5.057, 16.624, 17.128], [-0.203, 11.852, 17.113], [-0.625, 14.518, 17.179], [-0.75, 15.836, 19.116], [-4.111, 10.026, 19.116], [-5.232, 17.948, 19.116], [-4.485, 12.667, 19.116], [-8.593, 12.138, 19.116], [-4.858, 15.307, 19.116], [-8.966, 14.779, 19.116], [-0.377, 13.195, 19.116], [-1.871, 8.97, 19.116], [-2.244, 11.61, 19.116], [-6.352, 11.082, 19.116], [-2.618, 14.251, 19.116], [-6.726, 13.723, 19.116], [-2.991, 16.892, 19.116], [-7.099, 16.364, 19.116], [-7.472, 19.004, 19.116], [-1.684, 7.649, 21.109], [-2.057, 10.29, 21.109], [-6.165, 9.762, 21.109], [-2.431, 12.931, 21.109], [-6.539, 12.403, 21.109], [-2.804, 15.571, 21.109], [-6.912, 15.043, 21.109], [-7.286, 17.684, 21.109], [-3.925, 8.706, 21.109], [-4.298, 11.346, 21.109], [-8.406, 10.818, 21.109], [-4.672, 13.987, 21.109], [-8.78, 13.459, 21.109], [-5.045, 16.628, 21.109], [-0.19, 11.874, 21.109], [-0.564, 14.515, 21.109]]}, "structure_relaxed_by_DFT": {"cell_angstrom": [[2.988, 8.45, 0.0], [-8.963, 4.225, 0.0], [0.0, 0.0, 26.609]], "elements": ["Ti", "Ti", "Ti", "Ti", "Ti", "Ti", "Ti", "N", "N", "N", "N", "N", "N", "N", "Ti", "Ti", "Ti", "Ti", "Ti", "Ti", "Ti", "N", "N", "N", "N", "N", "N", "N", "Ti", "Ti", "Ti", "Ti", "Ti", "Ti", "Ti", "N", "N", "N", "N", "N", "N", "N", "Ti", "Ti", "Ti", "Ti", "Ti", "Ti", "Ti", "N", "N", "N", "N", "N", "N", "N", "Ti", "Ti", "Ti", "Ti", "Ti", "Ti", "Ti", "N", "N", "N", "N", "N", "N", "N", "Ti", "Ti", "Ti", "Ti", "Ti", "Ti", "Ti", "N", "N", "N", "N", "N", "N", "N", "Al", "Al", "Al", "Al", "Al", "Al", "Al", "Al", "Co", "Co", "Co", "Co", "Co", "Co", "Co", "Co", "Al", "Al", "Al", "Al", "Al", "Al", "Al", "Al", "Co", "Co", "Co", "Co", "Co", "Co", "Co", "Co", "Al", "Al", "Al", "Al", "Al", "Al", "Al", "Al", "Co", "Co", "Co", "Co", "Co", "Co", "Co", "Co", "Al", "Al", "Al", "Al", "Al", "Al", "Al", "Al", "Co", "Co", "Co", "Co", "Co", "Co", "Co", "Co"], "positions_angstrom": [[-4.482, 6.337, 5.639], [-4.482, 10.562, 5.639], [-1.494, 6.337, 5.639], [-1.494, 10.562, 5.639], [-7.469, 6.337, 5.639], [1.494, 6.337, 5.639], [-1.494, 2.112, 5.639], [-4.482, 4.226, 5.5], [-4.482, 8.451, 5.5], [-1.494, 4.226, 5.5], [-1.494, 8.451, 5.5], [-7.469, 4.226, 5.5], [1.494, 4.226, 5.5], [1.494, 8.451, 5.5], [-5.976, 4.225, 6.86], [-5.976, 8.45, 6.86], [-2.988, 4.225, 6.86], [-2.988, 8.45, 6.86], [2.987, 8.45, 6.86], [-0.001, 4.225, 6.86], [-0.001, 8.45, 6.86], [-5.975, 6.338, 6.949], [-5.975, 10.563, 6.949], [-2.988, 6.338, 6.949], [-2.988, 10.563, 6.949], [-0.0, 2.112, 6.949], [-0.0, 6.338, 6.949], [-2.988, 2.112, 6.949], [-4.482, 6.338, 8.447], [-4.482, 10.563, 8.447], [-1.494, 6.338, 8.447], [-4.482, 2.113, 8.447], [-7.469, 6.338, 8.447], [1.494, 6.338, 8.447], [-1.494, 2.113, 8.447], [-4.482, 4.225, 8.447], [-4.482, 8.45, 8.447], [-1.494, 4.225, 8.447], [-1.494, 8.45, 8.447], [-7.469, 4.225, 8.447], [1.494, 4.225, 8.447], [1.494, 8.45, 8.447], [-5.988, 4.224, 9.976], [-5.975, 8.45, 9.991], [-2.989, 4.212, 9.959], [-2.991, 8.467, 9.965], [0.012, 0.0, 9.976], [0.003, 4.207, 9.965], [0.0, 8.462, 9.96], [-5.97, 6.341, 9.977], [-5.981, 10.559, 9.976], [-2.99, 6.34, 9.929], [-3.005, 10.572, 9.954], [0.017, 2.102, 9.954], [0.002, 6.335, 9.928], [-2.988, 2.112, 9.942], [-4.432, 6.347, 11.519], [-4.506, 10.558, 11.528], [-1.495, 6.338, 11.464], [-1.52, 10.576, 11.462], [-7.445, 6.342, 11.529], [1.442, 6.33, 11.517], [-1.469, 2.098, 11.461], [-4.492, 4.233, 11.445], [-4.48, 8.458, 11.476], [-1.486, 4.22, 11.406], [-1.503, 8.454, 11.407], [-7.469, 4.225, 11.454], [-7.471, 8.443, 11.475], [1.504, 8.442, 11.444], [-5.964, 4.248, 12.854], [-5.976, 8.455, 12.935], [-2.947, 4.166, 12.784], [-2.917, 8.482, 12.831], [-5.988, 12.651, 12.854], [-0.07, 4.194, 12.829], [-0.04, 8.508, 12.784], [-5.96, 6.298, 12.929], [-5.992, 10.602, 12.928], [-3.003, 6.347, 12.865], [-2.989, 10.591, 13.039], [0.002, 2.086, 13.04], [0.014, 6.329, 12.862], [-2.987, 2.112, 12.83], [-0.746, 15.822, 15.138], [-4.057, 9.99, 14.904], [-5.231, 17.964, 15.142], [-4.483, 12.668, 15.17], [-8.566, 12.102, 15.234], [-4.91, 15.344, 14.896], [-8.965, 14.782, 14.817], [-0.402, 13.235, 15.235], [-1.826, 8.896, 15.093], [-2.233, 11.594, 14.963], [-6.274, 11.03, 14.902], [-2.69, 14.308, 14.903], [-6.736, 13.741, 14.968], [-2.99, 16.892, 15.206], [-7.141, 16.443, 15.093], [-7.468, 19.007, 14.06], [-1.676, 7.626, 17.061], [-2.051, 10.28, 17.05], [-6.157, 9.786, 17.103], [-2.452, 12.923, 17.047], [-6.518, 12.412, 17.048], [-2.813, 15.55, 17.104], [-6.919, 15.056, 17.05], [-7.294, 17.709, 17.062], [-3.919, 8.712, 17.101], [-4.288, 11.314, 17.061], [-8.361, 10.813, 17.147], [-4.682, 14.022, 17.06], [-8.763, 13.484, 17.091], [-5.051, 16.622, 17.101], [-0.207, 11.851, 17.09], [-0.609, 14.523, 17.146], [-0.751, 15.836, 19.1], [-4.112, 10.027, 19.1], [-5.232, 17.949, 19.1], [-4.486, 12.668, 19.1], [-8.594, 12.14, 19.1], [-4.859, 15.308, 19.1], [-8.967, 14.78, 19.1], [-0.378, 13.196, 19.1], [-1.871, 8.971, 19.1], [-2.245, 11.611, 19.1], [-6.353, 11.083, 19.1], [-2.618, 14.252, 19.1], [-6.726, 13.724, 19.1], [-2.992, 16.893, 19.1], [-7.1, 16.365, 19.1], [-7.473, 19.005, 19.1], [-1.685, 7.65, 21.092], [-2.058, 10.291, 21.092], [-6.166, 9.763, 21.092], [-2.432, 12.932, 21.092], [-6.54, 12.404, 21.092], [-2.805, 15.572, 21.092], [-6.913, 15.044, 21.092], [-7.286, 17.685, 21.092], [-3.925, 8.707, 21.092], [-4.299, 11.347, 21.092], [-8.407, 10.819, 21.092], [-4.672, 13.988, 21.092], [-8.78, 13.46, 21.092], [-5.046, 16.629, 21.092], [-0.191, 11.875, 21.092], [-0.564, 14.516, 21.092]]}, "notes_on_the_results": {"warnings": ["The first layer has been pulled out of shape. For 1 of its 8 Co, the nearest atom of the film's other layers is 3.27 Å away, against 2.40 Å as it was laid. Parting the film just behind that layer wasn't calculated."]}, "run_times": ["search of a film's placings with PET-MAD (148 atoms): 166 s on 16 vCPUs (AMD EPYC).", "r²SCAN+rVV10 relaxation of a slab, 5 runs (64 to 148 atoms): 48 to 552 s each on 16 vCPUs (AMD EPYC)."]}